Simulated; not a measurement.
{"formula": "BAs", "space_group": "F-43m", "property": "Pockels effect", "method": {"name": "r²SCAN perturbation theory for χ⁽²⁾, the Raman tensors, the Born charges and the vibrations at Γ, in a clamped cell at 0 K and at low optical frequency", "program": "The DFT code, with our own scripts for combining those by Veithen, Gonze and Ghosez's formula", "known_error": "In our tests on three crystals whose gaps in r²SCAN are under 1.5 eV, CdSe's r was 0.9 times the measured one, GaAs's 1.4 times, and CuCl's had the wrong sign."}, "notes": ["r is in Voigt's notation, with x, y and z along a, b and c. Symmetry gives the entries that aren't listed, and all change sign in the inverted crystal.", "Each largest value is over all polarisations of the light and directions of the field. The field's sense, which isn't given, is the one that makes r positive, and its parts' signs follow that.", "A field E changes the refractive index n by −n³rE/2.", "A direction in square brackets is a lattice vector's.", "The remaining notes are on the crystal's structure and ground state.", "The gap in r²SCAN is typically 20 to 30% too narrow, by our tests."], "structure": {"cell": {"a": 4.784}, "sites": [["B", "4a", 0, 0, 0], ["As", "4c", 0.25, 0.25, 0.25]], "relaxed_in": "r²SCAN", "starting_structure": "a measured one from the Crystallography Open Database"}, "values": {"largest_r_pm_per_V": 0.5, "largest_n3r_pm_per_V": 14.1, "largest_n3r_over_the_permittivity_along_the_field_pm_per_V": 1.51, "of_the_largest_r": {"light_polarised": "along [111]", "field": "along [111]", "electrons_part_pm_per_V": 0.69, "ions_part_pm_per_V": -0.19, "clamped_permittivity_along_the_field": 9.37, "vibrations_that_give_most": [{"frequency_cm-1": 698, "part_pm_per_V": -0.19, "kinetic_energy": "87% on B and 13% on As"}]}, "r_pm_per_V": {"r41": 0.43}, "electrons_parts_pm_per_V": {"r41": 0.59}, "ions_parts_pm_per_V": {"r41": -0.16}, "refractive_index": 3.053}, "measured": ["Measured: refractive index 3.04 (at 908 nm, Fabry-Perot interference)."], "ground_state": {"method": "r²SCAN", "program": "dft", "energy_above_hull_meV_per_atom": 19, "magnetic_order": "none"}, "notes_on_the_results": {"notes": ["The electrons' response keeps r²SCAN's own gap, which is about 1.4 eV on its k-mesh, though a mesh can miss the band edges. The cell is clamped, as above its acoustic resonances, so the part that a piezoelectric strain adds is left out.", "The product n³r is largest for about the same light and field as r.", "The ratio of n³r to the clamped permittivity along the field is largest for about the same light and field as r."]}, "run_times": {"this_property": ["r²SCAN DFPT Raman tensors and χ⁽²⁾ with their ground state (2 atoms, 5×5×5 k-mesh, 10×10×10 k-mesh for the field's response in a reduced basis): 57 s on 16 vCPUs (Intel Xeon).", "r²SCAN DFPT Γ-point phonons, permittivity and Born charges with their ground state (2 atoms, 7×7×7 k-mesh, 8×8×8 k-mesh for the field's response in a reduced basis): 17 s on 4 vCPUs (Intel Xeon).", "Together these used 16 vCPU-minutes."]}}